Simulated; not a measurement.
{"formula": "K2TlAl3F12", "space_group": "R-3m", "property": "Bader charges", "method": {"name": "r²SCAN, with Bader's analysis of the density", "program": "our DFT code", "known_error": "In our tests on over 100 crystals, our DFT code's and VASP's mean charges of an element differed by 0.01 e in the median, and by about 0.3 e at most, in perchlorates, where our DFT code's match a calculation with all the electrons."}, "notes": ["A Bader charge is not an oxidation state: in a salt it's usually smaller, and in an alloy it also counts how the atoms share the space.", "Our own script averages the atoms' charges, and gives any maximum of the density on a bond between two like atoms of a non-metal or metalloid to those atoms.", "The values leave out spin–orbit coupling.", "The remaining notes are on the crystal's structure and ground state.", "Without spin–orbit coupling, the gap in r²SCAN of a halide of Tl or Pb is typically about 10% too narrow.", "With spin–orbit coupling a gap in r²SCAN is usually too narrow, so it needn't be nearer the real one than the gap without."], "structure": {"cell": {"a": 7.029, "c": 18.121}, "sites": [["K", "6c", 0, 0, 0.3718], ["Tl", "3a", 0, 0, 0], ["Al", "9d", 0.5, 0, 0.5], ["F", "18h", 0.1255, 0.8745, 0.1521], ["F", "18h", 0.1393, 0.8607, 0.7385]], "relaxed_in": "r²SCAN", "starting_structure": "a calculated one from the Alexandria database"}, "values": {"mean_charges_e": {"K": 0.93, "Tl": 0.89, "Al": 2.64, "F": -0.89}, "mean_basin_volumes_Å3": {"K": 22.8, "Tl": 25.4, "Al": 3.0, "F": 14.7}}, "ground_state": {"method": "r²SCAN", "program": "our DFT code", "energy_above_hull_meV_per_atom": 34, "magnetic_order": "none"}, "run_times": {"this_property": ["Our DFT code, r²SCAN single point with Bader charges (18 atoms, 162 k-points): 24 s on 4 vCPUs (Intel Xeon)."]}}